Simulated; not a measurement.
{"formula": "CdAl4Sb4S", "space_group": "R3m", "property": "point defect", "of": {"defect": "S on Sb's site", "site": ["Sb", "3a", 0, 0, 0.9475]}, "method": {"name": "r²SCAN+rVV10 supercell at one k-point, searched from several starting structures in PBEsol, corrected for its size, and set against HSE06's band edges", "program": "VASP 6.6.1, with our DFT code for the band edges and the permittivity, and pydefect 0.10.1 for the correction"}, "notes": ["Charges from +1 to −3 were calculated, in a supercell of 70 atoms whose images lie 11.4 Å apart. There, at one mean-value k-point, away from Γ, VASP relaxed 21 defect structures with PBEsol, and then, with r²SCAN+rVV10, the best at each charge that the defect held. A relaxation stops, often at its first step in the second functional, once it is predicted to gain under 4 meV more in the first or 8 meV in the second, and that gain is counted. One that runs out of steps may have up to 50 meV left. The size correction (after Kumagai and Oba) uses a static permittivity of 11.3. Of three sites it is on the one that is lowest at a charge of +1, by 0.03 and 0.11 eV in PBEsol. Its other charges were started only there, and on another site its levels may differ. Of the four sites that Sb has, only three were calculated.", "The remaining notes are on the crystal's structure and ground state.", "Without spin–orbit coupling, a narrow gap in r²SCAN+rVV10 of a compound of Sb, Te, Hg or Tl can be too wide as well as too narrow.", "With spin–orbit coupling a gap in r²SCAN+rVV10 is usually too narrow, so it needn't be nearer the real one than the gap without."], "caution": "Some of these results are doubtful; see the notes after them.", "structure": {"cell": {"a": 4.325, "c": 52.529}, "sites": [["Cd", "3a", 0, 0, 0], ["Al", "3a", 0, 0, 0.1961], ["Al", "3a", 0, 0, 0.3936], ["Al", "3a", 0, 0, 0.5973], ["Al", "3a", 0, 0, 0.7948], ["Sb", "3a", 0, 0, 0.1452], ["Sb", "3a", 0, 0, 0.5465], ["Sb", "3a", 0, 0, 0.744], ["Sb", "3a", 0, 0, 0.9475], ["S", "3a", 0, 0, 0.3504]], "relaxed_in": "r²SCAN+rVV10", "starting_structure": "a calculated one, made by putting other elements into a structure from the Materials Project or the Crystallography Open Database and relaxing it with the learned potential PET-OMat"}, "values": {"host_band_gap_eV": 1.34, "stable_charges": [1, 0], "further_charges_may_be_stable": true, "transition_levels": [{"charges": "+1/0", "above_valence_band_eV": null, "below_conduction_band_eV": null}], "formation_energy_with_fermi_level_at_valence_band_top_eV": {"+1": 0.34, "0": null, "-1": 3.11, "-2": 5.2}, "formation_energy_with_fermi_level_in_mid_gap_eV": 1.01, "growth_for_these_energies": {"favours_the_defect": "most", "chemical_potentials_from_elements_at_0_K_eV": {"S": -1.89, "Sb": -0.16}, "in_equilibrium_with": ["the phases into which the crystal would decompose, in its place", "elemental Cd", "solid Al₂S₃ from the Materials Project", "solid AlSb from the Materials Project", "solid CdSb from the Materials Project"]}, "unpaired_electrons": {"+1": 0, "0": 1}}, "ground_state": {"method": "r²SCAN+rVV10", "program": "our DFT code", "energy_above_hull_meV_per_atom": 16, "magnetic_order": "none"}, "notes_on_the_results": {"notes": ["Aligned by the mean electrostatic potential, HSE06's valence-band top lies 0.20 eV below r²SCAN+rVV10's, and its conduction-band bottom 0.18 eV above r²SCAN+rVV10's, whose gap is 0.97 eV with the supercell's settings. These values leave out spin–orbit coupling, which narrows the ground state's gap by 0.20 eV. Unless it is said below, a deep level stays put while those edges move, so its depth changes by that edge's shift.", "It isn't known whether the defect can turn negative.", "At a charge of +1, it has 3 Al at 2.45 to 2.48 Å and 1 Cd at 2.84 Å, where Sb had 3 Al at 2.65 Å and 1 Cd at 2.76 Å. At a charge of 0 the defect has the localised electron. 45% of its orbital is on one Cd, with 38% in all on four S nearby. The Cd's 4 bonds to S, of 2.59 to 2.84 Å, lengthen by 0.18 Å.", "At a charge of −1 it or the atoms near it can rearrange, but the best such structure that was found misses being stable by 0.18 eV where it comes nearest: it has 3 Al at 2.38 Å, where Sb had 3 Al at 2.65 Å and 1 Cd at 2.76 Å (of which 1 Cd is now 4.39 Å away), and one Cd atom has moved 1.4 Å away from the defect's site.", "These energies put the crystal 16 meV per atom above its competing phases of other formulas, which is within the functional's error, so it is taken as level with them, which narrows the chemical potentials' range or fixes them.", "These further numbers aren't settled. The distortion that traps the electron costs 0.40 eV, so that its light would peak at 0.84 eV.", "At a charge of 0 the electron is loosely trapped. In our tests such ones came out up to 1.1 eV deeper than in HSE06, so that charge's energy and levels aren't settled.", "These numbers aren't settled, and are only for information. With the Fermi level at the valence-band top, the formation energy came out at 1.58 eV at a charge of 0. A localised carrier's energy is from an orbital of the distorted cell without it, and moves with its band edge from r²SCAN to HSE06. Counted from the valence-band top, the runs put the level (+1/0) at 1.24 eV.", "At a charge of −2, where it isn't stable, the last carriers may be the band's own, which only so small a cell holds near the defect. Only the nearest neighbours are listed, so longer bonds may be left out."], "on_the_method": {"known_error": "This sort of defect wasn't checked systematically, but donors' levels deeper than 0.1 eV were 0.4 eV from measured ones on average, and anion vacancies' 0.6 eV; formation energies were 0.5 eV off for Schottky and Frenkel pairs, nearly all in halides, and a like calculation of neutral oxygen vacancies was 0.8 eV off."}}, "run_times": {"this_property": ["Our DFT code, r²SCAN single point, 2 runs (10 atoms): 10 s (49 k-points) and 15 s (169 k-points) on 4 vCPUs (AMD EPYC).", "Our DFT code, r²SCAN single point with band energies, 2 runs (10 atoms, 49 k-points): 8 s (bands at 3 k-points) and 13 s (bands at 28 k-points) on 4 vCPUs (AMD EPYC).", "Our DFT code, HSE06 single point (10 atoms, 64 k-points): 55 s on 16 vCPUs (Intel Xeon).", "Our DFT code, r²SCAN single point with band energies (10 atoms, 100 k-points, bands at 4 k-points): 16 s on 4 vCPUs (Intel Xeon Platinum 8124M).", "Our DFT code, r²SCAN DFPT Γ-point phonons, permittivity and Born charges with their ground state (10 atoms, 100 k-points, 200-point k-mesh for the density and further k-points of its own for the field's response): 5.7 min on 4 vCPUs (Intel Xeon 6975P-C).", "pydefect, finite-size charge corrections, 25 runs: 1 to 5 s each on 4 vCPUs, summing to 73 s.", "Its runs, timed or not, include those on the perfect crystal, and any on an element, but not those behind its hull of competing phases."]}}